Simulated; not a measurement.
{"formula": "Bi2Mo3O12", "space_group": "P2_1/c", "property": "the gap and the moments in a hybrid functional", "method": {"name": "a hybrid functional, starting from the crystal as relaxed in r²SCAN", "program": "dft", "settings": {"hybrid": "r2SCAN0"}, "run_in": "r²SCAN0", "as_run": ["The DFT code calculated the crystal as relaxed in r²SCAN, with no atom moved, in r²SCAN0, which has 25% exact exchange at every range, with the rest of exchange and correlation from r²SCAN."], "in_general": "Bands and any moments are made self-consistent in the hybrid from the ground state's magnetic order, with atoms held and without spin–orbit coupling. The less a crystal screens, the more exact exchange it needs. In our tests against 125 nonmagnetic solids' measured gaps, HSE06 was mostly nearer where PBE0 gave under 5 eV, which averaged 0.5 too wide. PBE0 was nearer above. Beyond 6.5 eV both fell short. The DFT code gives the levels and the moments, and our own scripts find the band edges among them.", "caveats": ["Spin–orbit coupling, which is left out, may narrow this gap. In our tests on 266 insulators with bismuth, pooled over methods from PBE and r²SCAN to hybrids and G₀W₀, it took 0.45 eV off the gap in the median, and up to 1.7."]}, "notes": ["The DFT code calculated the crystal as relaxed in r²SCAN, with no atom moved, in r²SCAN0, which has 25% exact exchange at every range, with the rest of exchange and correlation from r²SCAN."], "values": {"band_gap_by_r²SCAN0_in_eV": 4.63}, "structure": {"cell": {"a": 7.709, "b": 11.463, "c": 11.951, "beta": 114.61}, "sites": [["Bi", "4e", 0.09, 0.1294, 0.4181], ["Bi", "4e", 0.2634, 0.6329, 0.7562], ["Mo", "4e", 0.0435, 0.6139, 0.4191], ["Mo", "4e", 0.2601, 0.1321, 0.8006], ["Mo", "4e", 0.4241, 0.6501, 0.1073], ["O", "4e", 0.0444, 0.2087, 0.8007], ["O", "4e", 0.0606, 0.0542, 0.2394], ["O", "4e", 0.1276, 0.2108, 0.0783], ["O", "4e", 0.1345, 0.5493, 0.5777], ["O", "4e", 0.1564, 0.0584, 0.6603], ["O", "4e", 0.2219, 0.6962, 0.1489], ["O", "4e", 0.2319, 0.7043, 0.4328], ["O", "4e", 0.2962, 0.5606, 0.9791], ["O", "4e", 0.3035, 0.0289, 0.9111], ["O", "4e", 0.3754, 0.2069, 0.4284], ["O", "4e", 0.4568, 0.0503, 0.2799], ["O", "4e", 0.4881, 0.185, 0.7973]], "relaxed_in": "r²SCAN", "starting_structure": "a calculated one from the Materials Project"}, "notes_on_the_results": {"notes": ["Band gap (r²SCAN0): 4.63 eV, indirect, from a point near k = (0.17, 0, 0.33) to a point near k = (0.03, 0, 0.11). At their nearest, the two edges' k-points lie 0.21 Å⁻¹ apart. The least direct gap is 4.66 eV, at a point near k = (0.12, 0.06, 0.3). Spin–orbit coupling, which is left out, may narrow this gap. In our tests on 266 insulators with bismuth, pooled over methods from PBE and r²SCAN to hybrids and G₀W₀, it took 0.45 eV off the gap in the median, and up to 1.7. r²SCAN's own gap is 2.90 eV, and its least direct gap is 2.94 eV. Here k is in the reciprocal axes of the conventional cell."]}, "run_times": {"this_calculation": ["r²SCAN0 single point with band energies (68 atoms, 6 k-points, bands at 9 k-points): 99 s on 32 vCPUs (AMD EPYC)."]}}